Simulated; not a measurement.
{"material": "amorphous Zn₆₅Sn₂₂Al₁₃ oxide", "family": "amorphous oxide semiconductors", "design": {"base": "Zn", "second": "Al", "second_percent": 13, "third": "Sn", "third_percent": 22, "fourth": null, "fourth_percent": 0}, "nominal_atomic_percent": {"Al": 5.69, "O": 56.24, "Sn": 9.63, "Zn": 28.45}, "method": "One cell of this glass, which learned potentials quenched from the melt and DFT then relaxed. One cell's values scatter about the glass's. Springs kept the hot anions from pairing. So fast a quench leaves more disorder than a real glass has, and the composition may really crystallise or unmix. VASP then calculated the cells in r²SCAN+rVV10 at one k-point, without spin. A cell counts as relaxed if no force is over 0.15 eV/Å. A learned potential proposes how the ions follow a strain or a field, and directions in which it slides are pinned. That can leave one cell's modulus a fifth too high. The moduli are Voigt's averages, an upper bound. Neighbours are counted within 1.32 times the cation's usual distance to its three nearest anions, and their means are over the cations. The mean bond length averages each kind of bond's median. The formation energy is from the elements' crystals and molecules, whose runs had their own cutoff and k-meshes, with no correction. The electrons' responses are plain r²SCAN's. The spectrum is of independent electrons on a finer mesh, with the empty bands raised by HSE06's shift. Tauc's line is fitted where α is 30,000 to 200,000 per cm, and no gap is given where it ends well below the cells' lowest transitions. The index is at 633 nm, from ε∞ in a finite field, with that spectrum's dispersion.", "check_against_measurements": {"summary": "Against measurements on dense films and bulk glasses of oxides and oxynitrides, this method's mean error, and its root-mean-square error in a change, were: density 1% low and 5% (45 cases); Young's modulus 18% low and 21% (29 cases); index 1% high and 3% (34 cases); dielectric constant κ 3% low and 37% (76 cases); Tauc gap 13% low and 23% (31 cases, and 1 with no value). Over amorphous materials of all sorts, they were 1% high and 2% for 50 bond lengths, and 1% high and 13% for 53 coordination numbers. No formation energy or thermal conductivity was compared.", "properties": {"density": {"bar": "met", "least_change_taken_as_resolved": "12%"}, "Young's modulus": {"bar": "missed, with an error in a change of 21% (23% among films), against a bar of 11% and 64% for predicting no change", "least_change_taken_as_resolved": "26%"}, "refractive index": {"bar": "missed, with an error in a change of 4.1% among films, against a bar of 3.5% and 19% for predicting no change", "least_change_taken_as_resolved": "7%"}, "dielectric constant κ": {"bar": "missed, with an error in a change of 37% (45% among films), against a bar of 15% and 90% for predicting no change", "least_change_taken_as_resolved": "57%"}, "mean bond length": {"bar": "missed, with an error in a change of 2.7% among films, against a bar of 2% and 22% for predicting no change", "least_change_taken_as_resolved": "4%"}, "mean coordination number": {"bar": "missed, with an error in a change of 13% (15% among films), against a bar of 10% and 69% for predicting no change", "least_change_taken_as_resolved": "17%"}}}, "atoms_in_the_cell": {"Al": 6, "O": 59, "Sn": 10, "Zn": 30}, "density_g_per_cm3": 5.712, "youngs_modulus_gpa": 110.267, "mean_coordination": 4.739, "mean_bond_length_angstrom": 2.003, "formation_energy_ev_per_atom": -1.85, "bulk_modulus_gpa": 100.546, "shear_modulus_gpa": 41.856, "failures": [], "structure_from_the_learned_potential": {"cubic_cell_side_angstrom": 10.77, "positions_angstrom": {"Al": [[4.381, 0.764, 9.551], [8.244, 5.025, 1.303], [5.658, 4.052, 10.109], [4.995, 9.435, 1.251], [10.652, 8.78, 1.469], [7.129, 1.351, 5.639]], "O": [[6.187, 8.705, 2.382], [8.129, 1.097, 7.049], [6.391, 8.094, 5.267], [10.438, 2.978, 0.374], [7.379, 10.768, 4.564], [2.032, 8.485, 10.228], [5.204, 9.957, 10.336], [2.24, 5.681, 6.597], [3.21, 0.852, 0.161], [9.304, 2.987, 8.44], [0.363, 0.422, 9.804], [2.862, 3.451, 1.285], [6.562, 3.778, 8.595], [7.726, 6.505, 2.175], [0.913, 10.172, 4.289], [5.485, 0.389, 2.056], [5.422, 2.507, 0.321], [8.977, 5.327, 10.407], [0.38, 10.445, 1.5], [2.289, 2.221, 5.836], [4.555, 7.61, 0.553], [8.943, 8.952, 8.348], [1.053, 7.673, 2.126], [1.011, 8.609, 7.509], [4.791, 2.994, 3.406], [9.981, 8.038, 0.025], [10.493, 3.702, 5.935], [10.54, 6.211, 8.608], [5.93, 1.008, 8.689], [7.84, 6.677, 7.57], [9.294, 8.771, 2.634], [1.285, 3.469, 8.505], [3.65, 2.291, 8.728], [10.731, 6.517, 5.077], [1.169, 5.133, 10.752], [0.431, 0.577, 7.179], [3.423, 10.572, 8.225], [4.227, 4.934, 9.514], [1.969, 5.187, 3.157], [3.356, 9.393, 1.996], [9.906, 1.253, 4.806], [7.583, 5.437, 4.972], [7.199, 8.047, 10.266], [5.322, 5.622, 3.212], [2.947, 1.015, 3.349], [8.772, 0.907, 2.255], [9.339, 9.131, 5.506], [8.115, 0.87, 10.439], [5.446, 1.599, 6.058], [7.67, 2.797, 4.846], [6.589, 5.007, 0.427], [5.091, 4.59, 6.377], [4.218, 7.569, 7.857], [9.919, 5.118, 2.243], [6.321, 9.348, 7.688], [7.711, 3.546, 2.299], [3.013, 7.896, 4.723], [0.323, 2.616, 2.924], [4.36, 10.098, 5.102]], "Sn": [[9.875, 2.0, 6.76], [7.799, 8.551, 6.66], [10.469, 4.231, 9.475], [4.014, 1.792, 1.727], [6.483, 4.072, 3.889], [9.239, 10.376, 3.863], [2.796, 9.713, 3.849], [8.764, 7.12, 9.372], [0.875, 4.117, 1.775], [9.963, 1.036, 0.532]], "Zn": [[10.456, 6.714, 3.173], [1.156, 1.579, 4.289], [4.527, 8.114, 5.968], [2.16, 1.387, 7.769], [3.944, 1.889, 4.888], [0.852, 6.971, 10.185], [0.627, 6.788, 6.962], [5.86, 9.942, 3.831], [10.578, 9.898, 8.577], [2.007, 6.285, 4.716], [5.716, 6.378, 1.357], [1.836, 10.349, 0.109], [7.057, 10.185, 9.39], [6.83, 6.995, 3.81], [6.978, 1.521, 1.255], [7.574, 2.09, 8.816], [5.039, 2.942, 7.525], [9.194, 2.647, 3.355], [2.74, 8.764, 8.393], [6.78, 5.167, 7.054], [3.922, 5.609, 7.671], [5.043, 10.695, 7.076], [0.436, 9.649, 6.041], [5.285, 8.067, 9.452], [3.71, 4.622, 2.83], [7.812, 8.269, 1.354], [2.746, 7.665, 1.195], [1.609, 3.89, 6.564], [2.753, 3.724, 9.87], [9.421, 5.101, 5.272]]}}, "structure_relaxed_by_dft": {"cubic_cell_side_angstrom": 10.734, "positions_angstrom": {"Al": [[4.465, 0.914, 9.582], [8.149, 4.942, 1.326], [5.564, 4.025, 10.021], [5.02, 9.432, 1.255], [10.686, 8.701, 1.462], [7.198, 1.301, 5.644]], "O": [[6.197, 8.721, 2.41], [8.179, 1.05, 7.067], [6.342, 8.045, 5.28], [10.325, 3.008, 0.35], [7.421, 10.65, 4.608], [2.045, 8.459, 10.191], [5.239, 10.029, 10.335], [2.261, 5.683, 6.591], [3.16, 0.919, 0.122], [9.208, 3.141, 8.287], [0.332, 0.471, 9.811], [2.801, 3.45, 1.257], [6.446, 3.838, 8.485], [7.666, 6.472, 2.129], [0.837, 10.025, 4.252], [5.46, 0.441, 2.079], [5.306, 2.428, 0.177], [8.917, 5.329, 10.415], [0.427, 10.365, 1.514], [2.327, 2.194, 5.804], [4.599, 7.628, 0.524], [8.924, 8.932, 8.331], [1.098, 7.556, 2.12], [1.03, 8.572, 7.526], [4.731, 2.939, 3.364], [9.979, 8.028, 0.011], [10.562, 3.644, 5.827], [10.484, 6.196, 8.571], [5.97, 1.056, 8.62], [7.767, 6.669, 7.587], [9.338, 8.631, 2.653], [1.256, 3.451, 8.481], [3.692, 2.377, 8.633], [10.699, 6.493, 5.054], [1.123, 5.131, 0.006], [0.476, 0.566, 7.189], [3.463, 10.604, 8.24], [4.118, 4.964, 9.564], [1.912, 4.95, 3.294], [3.363, 9.38, 1.954], [9.921, 1.219, 4.818], [7.648, 5.459, 4.905], [7.198, 8.084, 10.259], [5.287, 5.598, 3.186], [2.844, 0.989, 3.31], [8.749, 0.775, 2.295], [9.343, 9.022, 5.52], [8.101, 0.986, 10.446], [5.495, 1.512, 5.984], [7.717, 2.768, 4.864], [6.52, 4.898, 0.416], [5.353, 4.348, 5.939], [4.208, 7.59, 7.825], [9.816, 5.049, 2.339], [6.309, 9.312, 7.726], [7.592, 3.445, 2.304], [2.995, 7.852, 4.658], [0.248, 2.459, 2.76], [4.28, 10.085, 5.062]], "Sn": [[9.9, 2.0, 6.749], [7.766, 8.521, 6.649], [10.401, 4.247, 9.441], [3.95, 1.794, 1.732], [6.348, 4.048, 4.099], [9.3, 10.271, 3.885], [2.731, 9.662, 3.786], [8.721, 7.11, 9.366], [0.811, 4.105, 1.794], [9.954, 1.056, 0.632]], "Zn": [[10.225, 6.761, 3.176], [1.135, 1.657, 4.266], [4.481, 8.079, 5.912], [2.206, 1.386, 7.741], [3.957, 1.751, 4.836], [0.864, 6.953, 10.121], [0.582, 6.778, 6.914], [5.833, 9.992, 3.831], [10.543, 9.884, 8.595], [1.94, 6.289, 4.638], [5.692, 6.327, 1.325], [1.846, 10.331, 0.085], [7.113, 10.236, 9.39], [6.771, 6.976, 3.782], [6.942, 1.657, 1.302], [7.566, 2.163, 8.772], [5.04, 2.933, 7.343], [9.098, 2.582, 3.354], [2.755, 8.822, 8.376], [6.801, 5.153, 6.956], [3.62, 5.748, 7.934], [5.062, 10.659, 7.087], [0.465, 9.607, 6.059], [5.333, 8.164, 9.385], [3.686, 4.602, 2.824], [7.8, 8.263, 1.378], [2.786, 7.633, 1.158], [1.672, 3.873, 6.533], [2.686, 3.638, 9.897], [9.444, 4.995, 5.168]]}}, "run_times": ["melt and quench on the learned potential PET-MAD-S 1.6 (with VASP's single points, to correct its pressure), 6 runs (98 to 105 atoms): 3,418 to 4,923 s each on 16 vCPUs (AMD EPYC, Intel Xeon).", "r²SCAN+rVV10 relaxation in VASP, 6 runs (98 to 105 atoms): 1,125 to 5,552 s each on 16 vCPUs (AMD EPYC, Intel Xeon).", "r²SCAN response to a field in VASP, 4 runs (98 to 103 atoms): 2,830 to 4,423 s each on 16 vCPUs (AMD EPYC).", "r²SCAN response to a field in VASP (again, by damped steps, as the Born charges had missed their sum rule), 2 runs (103 atoms): 7,591 to 9,135 s each on 16 vCPUs (AMD EPYC).", "r²SCAN+rVV10 force constants in VASP, 4 runs (98 to 103 atoms): 1,367 to 2,993 s each on 16 vCPUs (AMD EPYC, Intel Xeon).", "r²SCAN+rVV10 elastic constants in VASP, 6 runs (98 to 105 atoms): 2,758 to 3,957 s each on 16 vCPUs (AMD EPYC, Intel Xeon).", "HSE06 levels in VASP, 4 runs (98 to 103 atoms): 208 to 398 s each on 16 vCPUs (AMD EPYC, Intel Xeon).", "r²SCAN optical spectrum in VASP, 4 runs (98 to 103 atoms): 993 to 2,691 s each on 16 vCPUs (AMD EPYC, Intel Xeon)."]}